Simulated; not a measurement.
{"formula": "Cs2Cr4O13", "space_group": "P2_1/c", "property": "relaxed structure and formation energy", "method": {"name": "r²SCAN", "program": "dft", "known_error": "On oxides and halides in our tests, it missed measured formation enthalpies by 0.07 eV per atom and volumes by 1% on average. Its competing phases and elements may have used any of our builds. Put on one zero, their energies agreed within 0.13 meV per atom in nine of ten, but about one magnetic run in fifty ended in another state."}, "notes": ["The hull is built from a list of measured and predicted phases of these elements, in the same method. Most of those were relaxed by a learned potential and then loosely by DFT, which in a few left the potential's cell as it was.", "In our tests the cohesive energies of 22 transition metals missed by 0.4 eV per atom on average, and a compound carries its elements' errors in proportion.", "A label such as Cs1 counts that element's sites, in the structure's order.", "The formation energy is relative to bcc Cs, antiferromagnetic bcc Cr and O₂ molecules.", "Our list of phases has no other structure of this formula, so none was compared.", "The gap in r²SCAN is typically 20 to 30% too narrow, by our tests."], "structure": {"cell": {"a": 8.034, "b": 20.709, "c": 9.932, "beta": 123.82}, "sites": [["Cs", "4e", 0.0961, 0.2378, 0.502], ["Cs", "4e", 0.4106, 0.5994, 0.586], ["Cr", "4e", 0.055, 0.0765, 0.803], ["Cr", "4e", 0.2212, 0.053, 0.3584], ["Cr", "4e", 0.3861, 0.7241, 0.9501], ["Cr", "4e", 0.4382, 0.6048, 0.1863], ["O", "4e", 0.0464, 0.6152, 0.6211], ["O", "4e", 0.0556, 0.0975, 0.2207], ["O", "4e", 0.1288, 0.1253, 0.7218], ["O", "4e", 0.1329, 0.522, 0.8523], ["O", "4e", 0.2051, 0.7257, 0.3887], ["O", "4e", 0.2402, 0.0343, 0.9385], ["O", "4e", 0.2785, 0.5714, 0.2076], ["O", "4e", 0.3033, 0.0859, 0.5275], ["O", "4e", 0.3228, 0.6519, 0.0164], ["O", "4e", 0.4083, 0.2471, 0.9001], ["O", "4e", 0.4113, 0.7065, 0.8059], ["O", "4e", 0.42, 0.1484, 0.1616], ["O", "4e", 0.4207, 0.0456, 0.3329]], "relaxed_in": "r²SCAN", "before_relaxation": {"source": "a measured one from the Crystallography Open Database", "space_group": "P2_1/c", "cell": {"a": 8.021, "b": 20.457, "c": 9.938, "beta": 122.96}, "sites": [["Cs", "4e", 0.0888, 0.235, 0.4919], ["Cs", "4e", 0.41, 0.5948, 0.5987], ["Cr", "4e", 0.0564, 0.0775, 0.8049], ["Cr", "4e", 0.2233, 0.0521, 0.3593], ["Cr", "4e", 0.3852, 0.7258, 0.9583], ["Cr", "4e", 0.4379, 0.6057, 0.1916], ["O", "4e", 0.0407, 0.6161, 0.6168], ["O", "4e", 0.0598, 0.0973, 0.2237], ["O", "4e", 0.1292, 0.1283, 0.7256], ["O", "4e", 0.1357, 0.5238, 0.8529], ["O", "4e", 0.209, 0.7214, 0.3955], ["O", "4e", 0.2413, 0.0342, 0.9322], ["O", "4e", 0.2875, 0.5705, 0.2234], ["O", "4e", 0.2991, 0.0852, 0.5262], ["O", "4e", 0.3121, 0.6548, 0.027], ["O", "4e", 0.4093, 0.246, 0.8939], ["O", "4e", 0.4117, 0.7043, 0.8168], ["O", "4e", 0.4148, 0.1489, 0.1579], ["O", "4e", 0.4262, 0.0459, 0.3351]]}}, "values": {"formation_energy_eV_per_atom": -1.887, "energy_above_hull_meV_per_atom": 18, "cohesive_energy_eV_per_atom": 4.64, "band_gap_eV": 2.05, "gap_is_direct": true, "least_direct_gap_eV": 2.05, "density_g_per_cm3": 3.3, "volume_Å3_per_atom": 18.06, "magnetic_order": "none", "dimensions_of_bonding": 3, "is_polar": false, "nearest_neighbours_Å": {"Cr–O": 1.57, "Cs–O": 3.07}, "neighbours": {"Cs1": "11 O at 3.10 to 3.72 Å [1 more O at 3.92 Å]", "Cs2": "12 O at 3.07 to 3.85 Å and 2 Cr at 3.82 and 3.86 Å [1 more O at 4.15 Å]", "Cr1 and Cr3": "4 O (3 at 1.60 to 1.61 and 1 at 1.82 to 1.83 Å) [CrO₄ tetrahedron, uneven bonds]", "Cr2 and Cr4": "4 O at 1.57 to 1.76 Å [CrO₄ tetrahedron, uneven bonds]", "O1, O3 and O6": "1 Cr at 1.60 Å and 2 Cs at 3.07 to 3.24 Å", "O2 and O7": "1 Cr at 1.57 Å and 1 Cs at 3.26 to 3.34 Å", "O4": "2 Cr at 1.70 and 1.83 Å (137° apart)", "O5 and O10": "1 Cr at 1.60 to 1.61 Å and 3 Cs at 3.13 to 3.36 Å", "O8 and O12": "1 Cr at 1.57 to 1.58 Å and 2 Cs at 3.20 to 3.56 Å", "O9 and O13": "2 Cr at 1.71 to 1.82 Å (130 to 136° apart) and 1 Cs at 3.72 to 3.85 Å", "O11": "1 Cr at 1.60 Å and 3 Cs (1 at 3.11, 1 at 3.36 and 1 at 3.66 Å)"}, "shortest_distances_of_other_pairs_Å": {"Cr–Cr": 3.19}, "lowest_mixture_of_other_formulas": [{"formula": "CsCr3O8", "space_group": "C2/m", "share_of_atoms": 0.632, "formation_energy_eV_per_atom": -2.076, "structure_is_by_analogy": true}, {"formula": "Cs2Cr2O7", "space_group": "C2/c", "share_of_atoms": 0.289, "formation_energy_eV_per_atom": -2.046, "structure_is_by_analogy": true}, {"formula": "O2", "space_group": "C2/m", "share_of_atoms": 0.079, "formation_energy_eV_per_atom": -0.028, "structure_is_from": "the Materials Project"}], "energy_above_that_mixture_meV_per_atom": 18}, "measured": ["Measured at an unlisted temperature: a = 8.021 Å, b = 20.457 Å, c = 9.938 Å and β = 122.96° (Kolitsch, Acta Crystallographica C, 2004; COD 2013811). The relaxed volume is 0.3% larger. In the measured cell, the relaxed fractional coordinates put every atom within 0.18 Å of its measured place.", "Measured: volume 18.00 Å³/atom (293 K, diffraction)."], "notes_on_the_results": {"notes": ["DFT reaches this structure both by itself and after a learned potential has taken the relaxation's first steps. No distortion of lower symmetry was looked for, except any that an order of spins or orbitals brings, so the crystal may be unstable against one.", "Through their 4 O, Cr1 and Cr3 each share a corner with 1 Cr (Cr–O–Cr 136 to 137°). Through their 4 O, Cr2 and Cr4 each share corners with 2 Cr (Cr–O–Cr 130 to 137°). That count leaves out Cs.", "The CsCr₃O₈ in the mixture lies 7 meV per atom below a measured form, which is in space group Pnma (COD 1542252).", "The relaxed crystal is itself among the listed phases, one from the Materials Project, and the Materials Project or the COD lists a sample in its space group.", "No moments survive from a start with parallel spins.", "The band gap is direct, at a point near k = (0.24, 0, −0.58). The valence bands are as high at a point near k = (0.42, 0, −0.61), to within 0.01 eV. Here k is in the reciprocal axes of the conventional cell."]}, "run_times": {"relaxation_and_ground_state": ["The learned potential PET-OMat, first guess at the structure, which DFT may not use (76 atoms): 28 s on 4 vCPUs (AMD EPYC).", "r²SCAN single point, 3 runs (76 atoms): from 22 s to 59 s (both of those: 8 k-points, spin-polarised) on 16 vCPUs, summing to 2.2 min.", "r²SCAN relaxation, 2 runs (76 atoms): 26 s (6 k-points, 11 steps) and 42 s (8 k-points, 12 steps) on 16 vCPUs (AMD EPYC).", "r²SCAN single point with band energies, 2 runs (76 atoms, 8 k-points): 32 s (bands at 37 k-points) and 37 s (bands at 34 k-points) on 16 vCPUs (AMD EPYC).", "Together these used 74 vCPU-minutes."]}}